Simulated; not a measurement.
{"fragment": "BN", "formula": "BN", "face": "Ir(111)", "about": "Part of a survey of atoms and small clusters of C, B, Si and P, some with N or O, which a precursor or co-reactant might leave in the thermal atomic layer deposition of Ir on itself. The slab was cut from the crystal at rev-vdW-DF2's lattice (a = 3.859 Å), and is 11.1 Å thick, with its lowest 67% of atoms held. In rev-vdW-DF2's tests of this slab with Cl, CO and an adatom, a finer k-mesh than the energies' moved an energy of adsorption by up to 0.02 eV (1.0%), a wider cell (where the site was the same) by 0.05 eV (2.3%), and more held layers by 0.06 eV (2.9%), where the percentages are of those energies' mean size.", "method": "Plane-wave PAW DFT. rev-vdW-DF2 made the structures and vibrations, from starts that learned potentials proposed, and r²SCAN+rVV10, optB88-vdW and RPBE are single points on those structures. optB88-vdW is close kin to rev-vdW-DF2, so their agreement shows little, and RPBE has no dispersion, so it binds large fragments too weakly. A star marks what is adsorbed. Each fragment is alone in its cell on a clean face, where a film that grows is crowded and rough. Energies are electronic, with no zero-point energy unless they say so. The slab is Ir96, with its lowest 64 atoms held, in a cell of 1.03 nm² by 27.5 Å, with a dipole correction. Its k-mesh is 2×2 shifted for structures and 3×3 shifted for energies, which are extrapolated from a Gaussian smearing of 0.2 eV. Each energy had a search for lower electronic states. rev-vdW-DF2's also tested for a magnet, and the other methods have spin only where it found one. Free molecules and solids were relaxed in rev-vdW-DF2 too, in cells and meshes of their own, and each method has one cutoff for them and the slab. Atoms count as bonded within 1.22 times the sum of their covalent radii plus 0.1 Å, and hollows of different stacking aren't told apart. Wavenumbers are with the slab held still, so by the reduced mass the stretch of a bond to one of its atoms is too low, by up to about half where that atom is much the lighter.", "search": "The learned potential PET-MAD relaxed 40 starts, which were made by docking it at random sites. It then tried 16 changes to the lowest. Another learned potential relaxed 48 more starts. DFT relaxed 4 of the proposed structures.", "known_errors": ["Against 9 binding energies of H, O and small molecules on Ru, Rh and Ir, derived from measurements, the mean absolute error was 0.33 eV (29% of the mean size) in rev-vdW-DF2, 0.49 (43%) in r²SCAN+rVV10, 0.33 (29%) in optB88-vdW and 0.29 (25%) in RPBE. In rev-vdW-DF2, all of them were too strong. RPBE's error is mostly that of NH₃ and two alkanes, which it binds too weakly or not at all. In rev-vdW-DF2, 7 differences between them of over 0.2 eV (0.61 on average) were 25% off, and 100% had the right sign. So rev-vdW-DF2 missed our pass mark (0.2 eV and 25%, with differences under 50% off and 85% right in sign). Trends between faces are barely tested. No measured case had a halogen, a precursor or a large ligand, or was on Mo or a compound.", "No measured case had B, Si, P, a bare cluster or a C–C scission, and the error in an energy of formation grows with each atom.", "A random 75 early fragments were searched again, about three times as hard and from another seed. In rev-vdW-DF2 that found a state over 0.1 eV lower (3% of a mean formation energy) in 6 of them, by at most 0.8 eV. The larger ones among them had had about 50 to 65 starts on PET-MAD, where later ones have 112."], "formation_energy_eV": {"reaction": "BH3(g) + NH3(g) → BN* + 3 H2(g)", "rev-vdW-DF2": -0.58, "r²SCAN+rVV10": -0.64, "optB88-vdW": -0.43, "RPBE": 0.1, "range": "0.74 eV, 169% of their mean size (0.21 eV without RPBE)", "signs": "differ, but only by RPBE's"}, "in_rev-vdW-DF2": {"bonded": "B to 3 Ir; N to 3 Ir", "bonds_to_the_slab_Å": {"B1–Ir(s)": [2.06, 2.15, 2.15], "N2–Ir(s)": [2.12, 2.17, 2.17]}, "own_bonds_Å": {"B1–N2": 1.43}, "bader_charge_e": -0.4, "bader_charges_e": {"B1": 0.94, "N2": -1.34}, "work_function_eV": {"clean": 5.75, "with_it": 5.69}, "d_band_centre_of_the_bonded_atoms_when_clean_eV": -2.13, "largest_move_of_a_slab_atom_Å": 0.15, "wavenumbers_cm-1": "258 298 382 394 532 1087", "poses_and_their_eV_above_it_on_the_structures_mesh": [["B to 3 Ir; N to 3 Ir", 0.0], ["B to 3 Ir; N to 2 Ir", 0.19], ["B to 3 Ir; N to 3 Ir", 0.21]], "structure_Å": "B1 0.00 0.00 1.37; N2 -0.01 -1.42 1.43; Ir(s) 1.50 -0.75 0.03; Ir(s) -0.01 1.65 0.14; Ir(s) -1.51 -0.73 0.03; Ir(s) 0.00 -3.09 0.11"}, "run_times": ["a search for a fragment's poses with the learned potential PET-MAD (98 atoms): 179 s on 16 vCPUs (AMD EPYC).", "relaxations with a learned potential, and not DFT (98 atoms): 6 s on one shared H100.", "rev-vdW-DF2 relaxation of a slab, 5 runs (96 to 98 atoms): 58 to 434 s each on 16 vCPUs (AMD EPYC, Intel Xeon).", "rev-vdW-DF2 single point on a slab, with a search for lower electronic states, 3 runs (96 to 98 atoms): 30 to 896 s each on 16 vCPUs (AMD EPYC, Intel Xeon).", "r²SCAN+rVV10 single point on a slab, with a search for lower electronic states, 2 runs (96 to 98 atoms): 206 to 234 s each on 16 vCPUs (AMD EPYC).", "optB88-vdW single point on a slab, with a search for lower electronic states, 2 runs (96 to 98 atoms): 52 to 75 s each on 16 vCPUs (AMD EPYC).", "RPBE single point on a slab, with a search for lower electronic states, 2 runs (96 to 98 atoms): 39 to 75 s each on 16 vCPUs (AMD EPYC, Intel Xeon).", "rev-vdW-DF2 force constants of an adsorbate by finite differences in the DFT code (98 atoms): 303 s on 16 vCPUs (AMD EPYC)."]}